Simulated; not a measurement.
{"material": "amorphous Zr₀.₇La₀.₃O₁.₈₅ on 4H-SiC", "family": "amorphous insulators on GaN and silicon carbide", "design": {"channel": "4H-SiC", "host": "Zr", "guest": "La", "share": 0.3, "nitrogen": 0}, "what": "one periodic stack of amorphous Zr₀.₇La₀.₃O₁.₈₅ and 4H-SiC(0001), with two interfaces", "formula": "La10Zr23C120H24O73Si120", "method": "Quenched from the melt with the learned potential PET-MAD, and partly relaxed in r²SCAN with the channel's inner planes held. The barriers use this stack's line-up, HSE06 edges for the channel, and dielectric-dependent PBE0 edges for the vibrating glass. The channel is two mirrored halves, whose backs are capped with hydrogen and face each other across a gap.", "check_against_measurements": {"summary": "Barriers for holes were compared with 18 photoemission values from three groups, mostly of simple oxides on GaN. A change of insulator within one group's values was 0.63 eV off, against 1.03 eV for predicting no change, but among the metal oxides alone it was hardly better than predicting no change. Barriers for electrons failed the same check (1.6 eV off, no better than no change), and oxynitrides, the interface's own dipole and the other properties are unchecked.", "properties": {"barrier for holes": {"bar": "missed, with an error in a change of 0.63 eV, where 0.5 was allowed and predicting no change gives 1.03", "least_change_taken_as_resolved": "0.65 eV"}}, "failed": {"barrier for electrons": "an error in a change of 1.63 eV, against a bar of 0.50 and 1.60 for predicting no change"}}, "known_limit": "Against 12 measured cases on GaN and SiC, ten of this method's conduction edges were within about 0.8 eV, as often high as low. MgO's was about 3 eV too low, and that of an oxide of Al and Ti 1.5 eV too high. So a change in the barrier for electrons between insulators was no better than predicting none.", "caveats": ["By our own rule, a cell is partly crystallised if its cations' strongest Bragg peak is over half a perfect crystal's. Glassy ones have 0.15 to 0.4 of it, and some lie between.", "The hybrid's gaps of these glasses can miss those of real films by about 2 eV either way. Silica's is 9.9 eV against a measured 8.9 (Afanas'ev and Stesmans, 2000), and MgO's barriers on GaN are 2.3 eV for holes and 0.1 for electrons, against a measured 1.2 and 2.8 (Supardan and colleagues, 2019)."], "quench_ps": 14.1, "partly_crystallised": false, "strongest_bragg_peak_of_the_cations": 0.334, "barriers_ev": {"electrons": -0.011, "holes": 2.602}, "r2scan_gap_at_one_k_point_ev": 2.089, "largest_force_left_ev_angstrom": 0.069, "structure_from_learned_potential": {"lattice_angstrom": [[9.228, 5.328, 0.0], [-9.228, 5.328, 0.0], [0.0, 0.0, 44.659]], "sites_fractional": [["Si", 0.0024, 0.5029, 0.6135], ["Si", 0.1677, 0.8342, 0.6136], ["Si", 0.0015, 0.0035, 0.6149], ["Si", 0.1673, 0.3375, 0.613], ["Si", 0.3351, 0.6698, 0.6127], ["Si", 0.3323, 0.1684, 0.6129], ["Si", 0.4994, 0.5012, 0.6132], ["Si", 0.6678, 0.8352, 0.6139], ["Si", 0.4984, 0.0011, 0.6139], ["Si", 0.6651, 0.334, 0.6137], ["Si", 0.833, 0.6654, 0.6138], ["Si", 0.8362, 0.1695, 0.6145], ["C", 0.1682, 0.6688, 0.5991], ["C", 0.3337, 0.0018, 0.5995], ["C", 0.1661, 0.1689, 0.5998], ["C", 0.3336, 0.5025, 0.5991], ["C", 0.5018, 0.8366, 0.5997], ["C", 0.5001, 0.3346, 0.5994], ["C", 0.6672, 0.6684, 0.5999], ["C", 0.8348, 0.0023, 0.6002], ["C", 0.6673, 0.1673, 0.6006], ["C", 0.8327, 0.4992, 0.5997], ["C", 0.0004, 0.8355, 0.6005], ["C", 0.9997, 0.3344, 0.5995], ["Si", 0.1668, 0.667, 0.5571], ["Si", 0.3334, 0.0001, 0.5573], ["Si", 0.1662, 0.1667, 0.5574], ["Si", 0.3332, 0.5004, 0.557], ["Si", 0.5004, 0.8341, 0.5573], ["Si", 0.5002, 0.3336, 0.5572], ["Si", 0.6668, 0.6671, 0.5575], ["Si", 0.8337, 0.0004, 0.5576], ["Si", 0.6669, 0.1667, 0.5577], ["Si", 0.833, 0.4997, 0.5574], ["Si", 0.0, 0.8339, 0.5578], ["Si", 0.9996, 0.3332, 0.5573], ["C", 0.1667, 0.5, 0.5433], ["C", 0.3333, 0.8333, 0.5433], ["C", 0.1667, 1.0, 0.5433], ["C", 0.3333, 0.3333, 0.5433], ["C", 0.5, 0.6667, 0.5433], ["C", 0.5, 0.1667, 0.5433], ["C", 0.6667, 0.5, 0.5433], ["C", 0.8333, 0.8333, 0.5433], ["C", 0.6667, 1.0, 0.5433], ["C", 0.8333, 0.3333, 0.5433], ["C", 0.0, 0.6667, 0.5433], ["C", 0.0, 0.1667, 0.5433], ["Si", 0.1667, 0.5, 0.5009], ["Si", 0.3333, 0.8333, 0.5009], ["Si", 0.1667, 1.0, 0.5009], ["Si", 0.3333, 0.3333, 0.5009], ["Si", 0.5, 0.6667, 0.5009], ["Si", 0.5, 0.1667, 0.5009], ["Si", 0.6667, 0.5, 0.5009], ["Si", 0.8333, 0.8333, 0.5009], ["Si", 0.6667, 1.0, 0.5009], ["Si", 0.8333, 0.3333, 0.5009], ["Si", 0.0, 0.6667, 0.5009], ["Si", 0.0, 0.1667, 0.5009], ["C", 0.1667, 0.6667, 0.4868], ["C", 0.3333, 0.0, 0.4868], ["C", 0.1667, 0.1667, 0.4868], ["C", 0.3333, 0.5, 0.4868], ["C", 0.5, 0.8333, 0.4868], ["C", 0.5, 0.3333, 0.4868], ["C", 0.6667, 0.6667, 0.4868], ["C", 0.8333, 0.0, 0.4868], ["C", 0.6667, 0.1667, 0.4868], ["C", 0.8333, 0.5, 0.4868], ["C", 0.0, 0.8333, 0.4868], ["C", 0.0, 0.3333, 0.4868], ["Si", 0.1667, 0.6667, 0.4445], ["Si", 0.3333, 0.0, 0.4445], ["Si", 0.1667, 0.1667, 0.4445], ["Si", 0.3333, 0.5, 0.4445], ["Si", 0.5, 0.8333, 0.4445], ["Si", 0.5, 0.3333, 0.4445], ["Si", 0.6667, 0.6667, 0.4445], ["Si", 0.8333, 0.0, 0.4445], ["Si", 0.6667, 0.1667, 0.4445], ["Si", 0.8333, 0.5, 0.4445], ["Si", 0.0, 0.8333, 0.4445], ["Si", 0.0, 0.3333, 0.4445], ["C", 1.0, 0.5, 0.4305], ["C", 0.1667, 0.8333, 0.4305], ["C", 0.0, 0.0, 0.4305], ["C", 0.1667, 0.3333, 0.4305], ["C", 0.3333, 0.6667, 0.4305], ["C", 0.3333, 0.1667, 0.4305], ["C", 0.5, 0.5, 0.4305], ["C", 0.6667, 0.8333, 0.4305], ["C", 0.5, 1.0, 0.4305], ["C", 0.6667, 0.3333, 0.4305], ["C", 0.8333, 0.6667, 0.4305], ["C", 0.8333, 0.1667, 0.4305], ["Si", 1.0, 0.5, 0.3881], ["Si", 0.1667, 0.8333, 0.3881], ["Si", 0.0, 0.0, 0.3881], ["Si", 0.1667, 0.3333, 0.3881], ["Si", 0.3333, 0.6667, 0.3881], ["Si", 0.3333, 0.1667, 0.3881], ["Si", 0.5, 0.5, 0.3881], ["Si", 0.6667, 0.8333, 0.3881], ["Si", 0.5, 1.0, 0.3881], ["Si", 0.6667, 0.3333, 0.3881], ["Si", 0.8333, 0.6667, 0.3881], ["Si", 0.8333, 0.1667, 0.3881], ["C", 0.1667, 0.6667, 0.374], ["C", 0.3333, 0.0, 0.374], ["C", 0.1667, 0.1667, 0.374], ["C", 0.3333, 0.5, 0.374], ["C", 0.5, 0.8333, 0.374], ["C", 0.5, 0.3333, 0.374], ["C", 0.6667, 0.6667, 0.374], ["C", 0.8333, 0.0, 0.374], ["C", 0.6667, 0.1667, 0.374], ["C", 0.8333, 0.5, 0.374], ["C", 0.0, 0.8333, 0.374], ["C", 0.0, 0.3333, 0.374], ["H", 0.1667, 0.6667, 0.35], ["H", 0.3333, 0.0, 0.35], ["H", 0.1667, 0.1667, 0.35], ["H", 0.3333, 0.5, 0.35], ["H", 0.5, 0.8333, 0.35], ["H", 0.5, 0.3333, 0.35], ["H", 0.6667, 0.6667, 0.35], ["H", 0.8333, 0.0, 0.35], ["H", 0.6667, 0.1667, 0.35], ["H", 0.8333, 0.5, 0.35], ["H", 0.0, 0.8333, 0.35], ["H", 0.0, 0.3333, 0.35], ["Si", 0.0007, 0.5053, 0.9995], ["Si", 0.1704, 0.8385, 0.0007], ["Si", 0.9983, 0.9985, 0.9997], ["Si", 0.1617, 0.3285, 0.9983], ["Si", 0.3325, 0.6725, 0.9999], ["Si", 0.33, 0.1667, 0.0003], ["Si", 0.4941, 0.4999, 0.0011], ["Si", 0.6645, 0.8335, 0.0], ["Si", 0.4995, 0.006, 0.9991], ["Si", 0.6638, 0.3352, 0.9986], ["Si", 0.8283, 0.6671, 0.0004], ["Si", 0.8309, 0.1722, 0.9993], ["C", 0.1655, 0.6691, 0.0143], ["C", 0.3348, 0.0041, 0.0147], ["C", 0.1638, 0.1661, 0.014], ["C", 0.3273, 0.4995, 0.0132], ["C", 0.4997, 0.8382, 0.0137], ["C", 0.4985, 0.3343, 0.0136], ["C", 0.6627, 0.6662, 0.0145], ["C", 0.8327, 0.0036, 0.013], ["C", 0.6655, 0.1709, 0.0136], ["C", 0.8309, 0.5004, 0.0132], ["C", 0.9977, 0.8324, 0.0138], ["C", 0.9995, 0.3361, 0.0129], ["Si", 0.1664, 0.6669, 0.0564], ["Si", 0.3339, 0.0007, 0.0566], ["Si", 0.1661, 0.1666, 0.0563], ["Si", 0.3318, 0.4996, 0.056], ["Si", 0.4999, 0.8345, 0.0561], ["Si", 0.5001, 0.3333, 0.0562], ["Si", 0.666, 0.6666, 0.0566], ["Si", 0.8333, 0.001, 0.0559], ["Si", 0.6664, 0.1675, 0.0561], ["Si", 0.8328, 0.4997, 0.0561], ["Si", 0.9995, 0.8331, 0.0563], ["Si", 0.0002, 0.3338, 0.0559], ["C", 0.1667, 0.5, 0.0704], ["C", 0.3333, 0.8333, 0.0704], ["C", 0.1667, 1.0, 0.0704], ["C", 0.3333, 0.3333, 0.0704], ["C", 0.5, 0.6667, 0.0704], ["C", 0.5, 0.1667, 0.0704], ["C", 0.6667, 0.5, 0.0704], ["C", 0.8333, 0.8333, 0.0704], ["C", 0.6667, 1.0, 0.0704], ["C", 0.8333, 0.3333, 0.0704], ["C", 0.0, 0.6667, 0.0704], ["C", 0.0, 0.1667, 0.0704], ["Si", 0.1667, 0.5, 0.1128], ["Si", 0.3333, 0.8333, 0.1128], ["Si", 0.1667, 1.0, 0.1128], ["Si", 0.3333, 0.3333, 0.1128], ["Si", 0.5, 0.6667, 0.1128], ["Si", 0.5, 0.1667, 0.1128], ["Si", 0.6667, 0.5, 0.1128], ["Si", 0.8333, 0.8333, 0.1128], ["Si", 0.6667, 1.0, 0.1128], ["Si", 0.8333, 0.3333, 0.1128], ["Si", 0.0, 0.6667, 0.1128], ["Si", 0.0, 0.1667, 0.1128], ["C", 0.1667, 0.6667, 0.1269], ["C", 0.3333, 0.0, 0.1269], ["C", 0.1667, 0.1667, 0.1269], ["C", 0.3333, 0.5, 0.1269], ["C", 0.5, 0.8333, 0.1269], ["C", 0.5, 0.3333, 0.1269], ["C", 0.6667, 0.6667, 0.1269], ["C", 0.8333, 0.0, 0.1269], ["C", 0.6667, 0.1667, 0.1269], ["C", 0.8333, 0.5, 0.1269], ["C", 0.0, 0.8333, 0.1269], ["C", 0.0, 0.3333, 0.1269], ["Si", 0.1667, 0.6667, 0.1692], ["Si", 0.3333, 0.0, 0.1692], ["Si", 0.1667, 0.1667, 0.1692], ["Si", 0.3333, 0.5, 0.1692], ["Si", 0.5, 0.8333, 0.1692], ["Si", 0.5, 0.3333, 0.1692], ["Si", 0.6667, 0.6667, 0.1692], ["Si", 0.8333, 0.0, 0.1692], ["Si", 0.6667, 0.1667, 0.1692], ["Si", 0.8333, 0.5, 0.1692], ["Si", 0.0, 0.8333, 0.1692], ["Si", 0.0, 0.3333, 0.1692], ["C", 1.0, 0.5, 0.1831], ["C", 0.1667, 0.8333, 0.1831], ["C", 0.0, 0.0, 0.1831], ["C", 0.1667, 0.3333, 0.1831], ["C", 0.3333, 0.6667, 0.1831], ["C", 0.3333, 0.1667, 0.1831], ["C", 0.5, 0.5, 0.1831], ["C", 0.6667, 0.8333, 0.1831], ["C", 0.5, 1.0, 0.1831], ["C", 0.6667, 0.3333, 0.1831], ["C", 0.8333, 0.6667, 0.1831], ["C", 0.8333, 0.1667, 0.1831], ["Si", 1.0, 0.5, 0.2255], ["Si", 0.1667, 0.8333, 0.2255], ["Si", 0.0, 0.0, 0.2255], ["Si", 0.1667, 0.3333, 0.2255], ["Si", 0.3333, 0.6667, 0.2255], ["Si", 0.3333, 0.1667, 0.2255], ["Si", 0.5, 0.5, 0.2255], ["Si", 0.6667, 0.8333, 0.2255], ["Si", 0.5, 1.0, 0.2255], ["Si", 0.6667, 0.3333, 0.2255], ["Si", 0.8333, 0.6667, 0.2255], ["Si", 0.8333, 0.1667, 0.2255], ["C", 0.1667, 0.6667, 0.2396], ["C", 0.3333, 0.0, 0.2396], ["C", 0.1667, 0.1667, 0.2396], ["C", 0.3333, 0.5, 0.2396], ["C", 0.5, 0.8333, 0.2396], ["C", 0.5, 0.3333, 0.2396], ["C", 0.6667, 0.6667, 0.2396], ["C", 0.8333, 0.0, 0.2396], ["C", 0.6667, 0.1667, 0.2396], ["C", 0.8333, 0.5, 0.2396], ["C", 0.0, 0.8333, 0.2396], ["C", 0.0, 0.3333, 0.2396], ["H", 0.1667, 0.6667, 0.2636], ["H", 0.3333, 0.0, 0.2636], ["H", 0.1667, 0.1667, 0.2636], ["H", 0.3333, 0.5, 0.2636], ["H", 0.5, 0.8333, 0.2636], ["H", 0.5, 0.3333, 0.2636], ["H", 0.6667, 0.6667, 0.2636], ["H", 0.8333, 0.0, 0.2636], ["H", 0.6667, 0.1667, 0.2636], ["H", 0.8333, 0.5, 0.2636], ["H", 0.0, 0.8333, 0.2636], ["H", 0.0, 0.3333, 0.2636], ["O", 0.0037, 0.9932, 0.9631], ["O", 0.9688, 0.9041, 0.9009], ["Zr", 0.178, 0.3557, 0.8013], ["O", 0.4839, 0.3209, 0.715], ["O", 0.5449, 0.6231, 0.7082], ["O", 0.3393, 0.6491, 0.8774], ["Zr", 0.0104, 0.8655, 0.8589], ["O", 0.2585, 0.0985, 0.9069], ["Zr", 0.4436, 0.1418, 0.931], ["O", 0.9639, 0.2837, 0.7099], ["O", 0.2504, 0.3386, 0.7015], ["O", 0.1346, 0.0889, 0.8508], ["O", 0.9491, 0.2527, 0.7999], ["Zr", 0.279, 0.2601, 0.7417], ["O", 0.4505, 0.1753, 0.8551], ["O", 0.6422, 0.1639, 0.7025], ["O", 0.4951, 0.0003, 0.6516], ["O", 0.4531, 0.9904, 0.9033], ["O", 0.6649, 0.4132, 0.8119], ["O", 0.7915, 0.5677, 0.7144], ["O", 0.3328, 0.6796, 0.9637], ["O", 0.1397, 0.4046, 0.8437], ["O", 0.6611, 0.3398, 0.9602], ["Zr", 0.6121, 0.526, 0.7348], ["La", 0.9284, 0.2097, 0.8644], ["O", 0.1127, 0.0708, 0.718], ["O", 0.711, 0.1922, 0.8382], ["O", 0.5099, 0.3423, 0.9082], ["O", 0.5212, 0.6929, 0.8195], ["O", 0.6439, 0.9189, 0.871], ["Zr", 0.0919, 0.1235, 0.9277], ["O", 0.5821, 0.9222, 0.7675], ["O", 0.5008, 0.8852, 0.7068], ["La", 0.2907, 0.0776, 0.8095], ["O", 0.9185, 0.1291, 0.9113], ["O", 0.3278, 0.1662, 0.9636], ["O", 0.1082, 0.7566, 0.7093], ["O", 0.8407, 0.1699, 0.6522], ["O", 0.0041, 0.0153, 0.6521], ["La", 0.8865, 0.8014, 0.688], ["O", 0.1781, 0.8328, 0.6499], ["O", 0.5281, 0.4966, 0.8574], ["O", 0.2581, 0.5798, 0.7906], ["O", 0.1868, 0.8509, 0.9648], ["Zr", 0.5172, 0.0374, 0.7407], ["Zr", 0.1735, 0.9233, 0.7378], ["Zr", 0.5341, 0.0358, 0.8621], ["Zr", 0.6714, 0.9951, 0.6795], ["O", 0.8118, 0.518, 0.9133], ["Zr", 0.4239, 0.7908, 0.7946], ["O", 0.0303, 0.4484, 0.9003], ["O", 0.4089, 0.9107, 0.827], ["O", 0.6526, 0.3227, 0.6511], ["La", 0.8543, 0.4099, 0.6865], ["O", 0.7002, 0.6365, 0.7754], ["O", 0.8138, 0.66, 0.9633], ["O", 0.006, 0.5049, 0.6495], ["O", 0.1674, 0.3441, 0.6499], ["La", 0.7027, 0.4098, 0.8661], ["O", 0.995, 0.5087, 0.9623], ["O", 0.1546, 0.3104, 0.961], ["O", 0.3386, 0.3288, 0.8223], ["O", 0.6647, 0.828, 0.964], ["O", 0.1451, 0.3529, 0.7544], ["Zr", 0.8006, 0.3287, 0.8003], ["O", 0.3598, 0.1078, 0.7571], ["Zr", 0.3293, 0.266, 0.872], ["O", 0.3006, 0.8385, 0.7605], ["O", 0.2561, 0.6151, 0.7028], ["Zr", 0.5433, 0.5101, 0.8091], ["La", 0.6648, 0.9695, 0.9287], ["O", 0.8361, 1.0, 0.7032], ["Zr", 0.3685, 0.5302, 0.6801], ["O", 0.9306, 0.5325, 0.7799], ["La", 0.9067, 0.1203, 0.7533], ["Zr", 0.537, 0.6966, 0.8669], ["Zr", 0.294, 0.804, 0.6821], ["La", 0.1299, 0.5645, 0.746], ["O", 0.9854, 0.8343, 0.7594], ["O", 0.8313, 0.6579, 0.65], ["O", 0.717, 0.2229, 0.8992], ["Zr", 0.116, 0.5686, 0.8642], ["O", 0.0931, 0.7448, 0.8757], ["O", 0.5788, 0.6503, 0.9093], ["O", 0.3353, 0.1697, 0.6495], ["O", 0.6703, 0.8464, 0.6509], ["O", 0.4874, 0.4992, 0.6493], ["La", 0.3036, 0.5221, 0.9297], ["Zr", 0.8544, 0.3543, 0.9325], ["O", 0.3488, 0.0067, 0.7041], ["O", 0.9271, 0.4692, 0.8414], ["Zr", 0.0471, 0.1909, 0.6825], ["O", 0.486, 0.4939, 0.964], ["O", 0.823, 0.719, 0.8372], ["Zr", 0.4787, 0.1941, 0.68], ["O", 0.0912, 0.8465, 0.8162], ["O", 0.7029, 0.2069, 0.7639], ["O", 0.5076, 0.0284, 0.9623], ["O", 0.2071, 0.3097, 0.8988], ["La", 0.0279, 0.7536, 0.9298], ["O", 0.3438, 0.6763, 0.6498], ["Zr", 0.6429, 0.5312, 0.9345], ["O", 0.4335, 0.4266, 0.7681], ["O", 0.1491, 0.1551, 0.7803], ["O", 0.8226, 0.1896, 0.9622], ["Zr", 0.9041, 0.6981, 0.7944]]}, "structure_after_r2scan": {"lattice_angstrom": [[9.228, 5.328, 0.0], [-9.228, 5.328, 0.0], [0.0, 0.0, 44.659]], "sites_fractional": [["Si", 0.0018, 0.5004, 0.6137], ["Si", 0.1672, 0.8317, 0.6141], ["Si", 0.0018, 0.0012, 0.6145], ["Si", 0.1672, 0.3351, 0.613], ["Si", 0.3353, 0.6669, 0.6127], ["Si", 0.333, 0.1662, 0.6132], ["Si", 0.4999, 0.4994, 0.6131], ["Si", 0.6676, 0.8323, 0.6133], ["Si", 0.4986, 0.9982, 0.6139], ["Si", 0.6651, 0.3313, 0.614], ["Si", 0.8322, 0.6631, 0.6135], ["Si", 0.8362, 0.1667, 0.6145], ["C", 0.1681, 0.6667, 0.5995], ["C", 0.3333, 0.9993, 0.5998], ["C", 0.1671, 0.1673, 0.5999], ["C", 0.3336, 0.5001, 0.5991], ["C", 0.5014, 0.834, 0.5995], ["C", 0.5004, 0.3327, 0.5996], ["C", 0.667, 0.6661, 0.5996], ["C", 0.835, 0.0001, 0.6001], ["C", 0.6675, 0.1651, 0.6007], ["C", 0.8325, 0.497, 0.5998], ["C", 0.0006, 0.8333, 0.6006], ["C", 0.9999, 0.3326, 0.5997], ["Si", 0.1668, 0.6666, 0.5573], ["Si", 0.3333, 0.9996, 0.5574], ["Si", 0.1665, 0.1666, 0.5574], ["Si", 0.3331, 0.4999, 0.5571], ["Si", 0.5002, 0.8336, 0.5572], ["Si", 0.5003, 0.3333, 0.5573], ["Si", 0.6666, 0.6666, 0.5573], ["Si", 0.8338, 0.0002, 0.5575], ["Si", 0.6669, 0.1663, 0.5577], ["Si", 0.8328, 0.4991, 0.5575], ["Si", 0.0002, 0.8335, 0.5578], ["Si", 0.9996, 0.3329, 0.5574], ["C", 0.1667, 0.5, 0.5433], ["C", 0.3333, 0.8333, 0.5433], ["C", 0.1667, 1.0, 0.5433], ["C", 0.3333, 0.3333, 0.5433], ["C", 0.5, 0.6667, 0.5433], ["C", 0.5, 0.1667, 0.5433], ["C", 0.6667, 0.5, 0.5433], ["C", 0.8333, 0.8333, 0.5433], ["C", 0.6667, 1.0, 0.5433], ["C", 0.8333, 0.3333, 0.5433], ["C", 0.0, 0.6667, 0.5433], ["C", 0.0, 0.1667, 0.5433], ["Si", 0.1667, 0.5, 0.5009], ["Si", 0.3333, 0.8333, 0.5009], ["Si", 0.1667, 1.0, 0.5009], ["Si", 0.3333, 0.3333, 0.5009], ["Si", 0.5, 0.6667, 0.5009], ["Si", 0.5, 0.1667, 0.5009], ["Si", 0.6667, 0.5, 0.5009], ["Si", 0.8333, 0.8333, 0.5009], ["Si", 0.6667, 1.0, 0.5009], ["Si", 0.8333, 0.3333, 0.5009], ["Si", 0.0, 0.6667, 0.5009], ["Si", 0.0, 0.1667, 0.5009], ["C", 0.1667, 0.6667, 0.4868], ["C", 0.3333, 0.0, 0.4868], ["C", 0.1667, 0.1667, 0.4868], ["C", 0.3333, 0.5, 0.4868], ["C", 0.5, 0.8333, 0.4868], ["C", 0.5, 0.3333, 0.4868], ["C", 0.6667, 0.6667, 0.4868], ["C", 0.8333, 0.0, 0.4868], ["C", 0.6667, 0.1667, 0.4868], ["C", 0.8333, 0.5, 0.4868], ["C", 0.0, 0.8333, 0.4868], ["C", 0.0, 0.3333, 0.4868], ["Si", 0.1667, 0.6667, 0.4445], ["Si", 0.3333, 0.0, 0.4445], ["Si", 0.1667, 0.1667, 0.4445], ["Si", 0.3333, 0.5, 0.4445], ["Si", 0.5, 0.8333, 0.4445], ["Si", 0.5, 0.3333, 0.4445], ["Si", 0.6667, 0.6667, 0.4445], ["Si", 0.8333, 0.0, 0.4445], ["Si", 0.6667, 0.1667, 0.4445], ["Si", 0.8333, 0.5, 0.4445], ["Si", 0.0, 0.8333, 0.4445], ["Si", 0.0, 0.3333, 0.4445], ["C", 1.0, 0.5, 0.4305], ["C", 0.1667, 0.8333, 0.4305], ["C", 0.0, 0.0, 0.4305], ["C", 0.1667, 0.3333, 0.4305], ["C", 0.3333, 0.6667, 0.4305], ["C", 0.3333, 0.1667, 0.4305], ["C", 0.5, 0.5, 0.4305], ["C", 0.6667, 0.8333, 0.4305], ["C", 0.5, 1.0, 0.4305], ["C", 0.6667, 0.3333, 0.4305], ["C", 0.8333, 0.6667, 0.4305], ["C", 0.8333, 0.1667, 0.4305], ["Si", 1.0, 0.5, 0.3881], ["Si", 0.1667, 0.8333, 0.3881], ["Si", 0.0, 0.0, 0.3881], ["Si", 0.1667, 0.3333, 0.3881], ["Si", 0.3333, 0.6667, 0.3881], ["Si", 0.3333, 0.1667, 0.3881], ["Si", 0.5, 0.5, 0.3881], ["Si", 0.6667, 0.8333, 0.3881], ["Si", 0.5, 1.0, 0.3881], ["Si", 0.6667, 0.3333, 0.3881], ["Si", 0.8333, 0.6667, 0.3881], ["Si", 0.8333, 0.1667, 0.3881], ["C", 0.1667, 0.6667, 0.374], ["C", 0.3333, 0.0, 0.374], ["C", 0.1667, 0.1667, 0.374], ["C", 0.3333, 0.5, 0.374], ["C", 0.5, 0.8333, 0.374], ["C", 0.5, 0.3333, 0.374], ["C", 0.6667, 0.6667, 0.374], ["C", 0.8333, 0.0, 0.374], ["C", 0.6667, 0.1667, 0.374], ["C", 0.8333, 0.5, 0.374], ["C", 0.0, 0.8333, 0.374], ["C", 0.0, 0.3333, 0.374], ["H", 0.1667, 0.6667, 0.35], ["H", 0.3333, 0.0, 0.35], ["H", 0.1667, 0.1667, 0.35], ["H", 0.3333, 0.5, 0.35], ["H", 0.5, 0.8333, 0.35], ["H", 0.5, 0.3333, 0.35], ["H", 0.6667, 0.6667, 0.35], ["H", 0.8333, 0.0, 0.35], ["H", 0.6667, 0.1667, 0.35], ["H", 0.8333, 0.5, 0.35], ["H", 0.0, 0.8333, 0.35], ["H", 0.0, 0.3333, 0.35], ["Si", 0.0005, 0.5021, 0.0007], ["Si", 0.1698, 0.8389, 0.001], ["Si", 0.9975, 0.9983, 0.0005], ["Si", 0.1635, 0.3277, 0.9983], ["Si", 0.3304, 0.6689, 0.999], ["Si", 0.3304, 0.1651, 0.0001], ["Si", 0.498, 0.4986, 0.0009], ["Si", 0.6634, 0.8302, 0.0004], ["Si", 0.5004, 0.0023, 0.9996], ["Si", 0.6659, 0.3324, 0.9991], ["Si", 0.8323, 0.6665, 0.0003], ["Si", 0.8319, 0.1683, 0.9998], ["C", 0.1656, 0.6685, 0.0142], ["C", 0.3358, 0.003, 0.0147], ["C", 0.165, 0.1651, 0.0141], ["C", 0.3303, 0.499, 0.0128], ["C", 0.4979, 0.834, 0.0136], ["C", 0.4993, 0.3321, 0.0135], ["C", 0.6654, 0.6649, 0.0144], ["C", 0.8312, 0.0005, 0.0135], ["C", 0.6668, 0.1681, 0.0139], ["C", 0.8316, 0.4989, 0.0137], ["C", 0.9984, 0.8325, 0.0141], ["C", 0.0002, 0.3336, 0.0132], ["Si", 0.1666, 0.667, 0.0563], ["Si", 0.3341, 0.0007, 0.0565], ["Si", 0.1665, 0.1665, 0.0562], ["Si", 0.3324, 0.4997, 0.0557], ["Si", 0.4992, 0.8334, 0.056], ["Si", 0.5001, 0.3327, 0.0561], ["Si", 0.6665, 0.6663, 0.0565], ["Si", 0.8328, 0.0004, 0.0561], ["Si", 0.6666, 0.167, 0.0562], ["Si", 0.8326, 0.4995, 0.0562], ["Si", 0.9995, 0.8329, 0.0563], ["Si", 0.0003, 0.3332, 0.056], ["C", 0.1667, 0.5, 0.0704], ["C", 0.3333, 0.8333, 0.0704], ["C", 0.1667, 1.0, 0.0704], ["C", 0.3333, 0.3333, 0.0704], ["C", 0.5, 0.6667, 0.0704], ["C", 0.5, 0.1667, 0.0704], ["C", 0.6667, 0.5, 0.0704], ["C", 0.8333, 0.8333, 0.0704], ["C", 0.6667, 1.0, 0.0704], ["C", 0.8333, 0.3333, 0.0704], ["C", 0.0, 0.6667, 0.0704], ["C", 0.0, 0.1667, 0.0704], ["Si", 0.1667, 0.5, 0.1128], ["Si", 0.3333, 0.8333, 0.1128], ["Si", 0.1667, 1.0, 0.1128], ["Si", 0.3333, 0.3333, 0.1128], ["Si", 0.5, 0.6667, 0.1128], ["Si", 0.5, 0.1667, 0.1128], ["Si", 0.6667, 0.5, 0.1128], ["Si", 0.8333, 0.8333, 0.1128], ["Si", 0.6667, 1.0, 0.1128], ["Si", 0.8333, 0.3333, 0.1128], ["Si", 0.0, 0.6667, 0.1128], ["Si", 0.0, 0.1667, 0.1128], ["C", 0.1667, 0.6667, 0.1269], ["C", 0.3333, 0.0, 0.1269], ["C", 0.1667, 0.1667, 0.1269], ["C", 0.3333, 0.5, 0.1269], ["C", 0.5, 0.8333, 0.1269], ["C", 0.5, 0.3333, 0.1269], ["C", 0.6667, 0.6667, 0.1269], ["C", 0.8333, 0.0, 0.1269], ["C", 0.6667, 0.1667, 0.1269], ["C", 0.8333, 0.5, 0.1269], ["C", 0.0, 0.8333, 0.1269], ["C", 0.0, 0.3333, 0.1269], ["Si", 0.1667, 0.6667, 0.1692], ["Si", 0.3333, 0.0, 0.1692], ["Si", 0.1667, 0.1667, 0.1692], ["Si", 0.3333, 0.5, 0.1692], ["Si", 0.5, 0.8333, 0.1692], ["Si", 0.5, 0.3333, 0.1692], ["Si", 0.6667, 0.6667, 0.1692], ["Si", 0.8333, 0.0, 0.1692], ["Si", 0.6667, 0.1667, 0.1692], ["Si", 0.8333, 0.5, 0.1692], ["Si", 0.0, 0.8333, 0.1692], ["Si", 0.0, 0.3333, 0.1692], ["C", 1.0, 0.5, 0.1831], ["C", 0.1667, 0.8333, 0.1831], ["C", 0.0, 0.0, 0.1831], ["C", 0.1667, 0.3333, 0.1831], ["C", 0.3333, 0.6667, 0.1831], ["C", 0.3333, 0.1667, 0.1831], ["C", 0.5, 0.5, 0.1831], ["C", 0.6667, 0.8333, 0.1831], ["C", 0.5, 1.0, 0.1831], ["C", 0.6667, 0.3333, 0.1831], ["C", 0.8333, 0.6667, 0.1831], ["C", 0.8333, 0.1667, 0.1831], ["Si", 1.0, 0.5, 0.2255], ["Si", 0.1667, 0.8333, 0.2255], ["Si", 0.0, 0.0, 0.2255], ["Si", 0.1667, 0.3333, 0.2255], ["Si", 0.3333, 0.6667, 0.2255], ["Si", 0.3333, 0.1667, 0.2255], ["Si", 0.5, 0.5, 0.2255], ["Si", 0.6667, 0.8333, 0.2255], ["Si", 0.5, 1.0, 0.2255], ["Si", 0.6667, 0.3333, 0.2255], ["Si", 0.8333, 0.6667, 0.2255], ["Si", 0.8333, 0.1667, 0.2255], ["C", 0.1667, 0.6667, 0.2396], ["C", 0.3333, 0.0, 0.2396], ["C", 0.1667, 0.1667, 0.2396], ["C", 0.3333, 0.5, 0.2396], ["C", 0.5, 0.8333, 0.2396], ["C", 0.5, 0.3333, 0.2396], ["C", 0.6667, 0.6667, 0.2396], ["C", 0.8333, 0.0, 0.2396], ["C", 0.6667, 0.1667, 0.2396], ["C", 0.8333, 0.5, 0.2396], ["C", 0.0, 0.8333, 0.2396], ["C", 0.0, 0.3333, 0.2396], ["H", 0.1667, 0.6667, 0.2636], ["H", 0.3333, 0.0, 0.2636], ["H", 0.1667, 0.1667, 0.2636], ["H", 0.3333, 0.5, 0.2636], ["H", 0.5, 0.8333, 0.2636], ["H", 0.5, 0.3333, 0.2636], ["H", 0.6667, 0.6667, 0.2636], ["H", 0.8333, 0.0, 0.2636], ["H", 0.6667, 0.1667, 0.2636], ["H", 0.8333, 0.5, 0.2636], ["H", 0.0, 0.8333, 0.2636], ["H", 0.0, 0.3333, 0.2636], ["O", 0.9972, 0.997, 0.9641], ["O", 0.9936, 0.8752, 0.9043], ["Zr", 0.1854, 0.3321, 0.8017], ["O", 0.4876, 0.3043, 0.7154], ["O", 0.5265, 0.5983, 0.7106], ["O", 0.3569, 0.632, 0.8771], ["Zr", 0.0204, 0.8409, 0.8612], ["O", 0.2736, 0.0786, 0.9065], ["Zr", 0.4503, 0.1308, 0.9322], ["O", 0.9692, 0.2799, 0.7102], ["O", 0.2497, 0.318, 0.7012], ["O", 0.1401, 0.0629, 0.8522], ["O", 0.9558, 0.2303, 0.8008], ["Zr", 0.282, 0.2399, 0.7415], ["O", 0.4581, 0.1546, 0.8545], ["O", 0.6455, 0.1507, 0.7028], ["O", 0.4953, 0.9948, 0.6517], ["O", 0.4769, 0.9865, 0.9037], ["O", 0.6886, 0.41, 0.8123], ["O", 0.7926, 0.5609, 0.7135], ["O", 0.3201, 0.6678, 0.9625], ["O", 0.1514, 0.3759, 0.8452], ["O", 0.6664, 0.3331, 0.9606], ["Zr", 0.6132, 0.5116, 0.7347], ["La", 0.9269, 0.1832, 0.8632], ["O", 0.1141, 0.048, 0.7198], ["O", 0.7117, 0.1685, 0.8372], ["O", 0.524, 0.328, 0.9082], ["O", 0.5358, 0.6754, 0.8188], ["O", 0.6575, 0.9059, 0.8702], ["Zr", 0.1026, 0.0959, 0.9277], ["O", 0.5931, 0.906, 0.7666], ["O", 0.5034, 0.8701, 0.7061], ["La", 0.2878, 0.0489, 0.8104], ["O", 0.9321, 0.0997, 0.9092], ["O", 0.3282, 0.1629, 0.963], ["O", 0.1091, 0.7419, 0.7094], ["O", 0.8414, 0.1643, 0.6523], ["O", 0.0068, 0.0119, 0.6517], ["La", 0.9133, 0.7992, 0.6869], ["O", 0.1733, 0.8276, 0.6508], ["O", 0.5334, 0.4749, 0.8571], ["O", 0.2694, 0.557, 0.791], ["O", 0.1834, 0.8584, 0.965], ["Zr", 0.5221, 0.0193, 0.7406], ["Zr", 0.1778, 0.9029, 0.7395], ["Zr", 0.5375, 0.0127, 0.861], ["Zr", 0.6743, 0.9846, 0.6791], ["O", 0.8252, 0.504, 0.9133], ["Zr", 0.4354, 0.7698, 0.7938], ["O", 0.0603, 0.4533, 0.9044], ["O", 0.4148, 0.8869, 0.8261], ["O", 0.6526, 0.3157, 0.6514], ["La", 0.8533, 0.4009, 0.6866], ["O", 0.7052, 0.6153, 0.7758], ["O", 0.8266, 0.656, 0.9631], ["O", 0.0048, 0.5009, 0.6499], ["O", 0.1672, 0.3399, 0.6502], ["La", 0.7122, 0.3915, 0.8667], ["O", 0.9957, 0.5022, 0.9635], ["O", 0.1596, 0.3124, 0.9614], ["O", 0.3454, 0.3032, 0.8226], ["O", 0.6577, 0.8194, 0.9644], ["O", 0.1497, 0.3305, 0.7546], ["Zr", 0.8088, 0.3078, 0.8008], ["O", 0.3653, 0.0869, 0.7579], ["Zr", 0.339, 0.249, 0.8721], ["O", 0.3093, 0.8169, 0.7605], ["O", 0.2521, 0.6006, 0.7021], ["Zr", 0.5483, 0.4879, 0.8091], ["La", 0.6805, 0.9623, 0.9281], ["O", 0.842, 0.9919, 0.7028], ["Zr", 0.3636, 0.5146, 0.6799], ["O", 0.9438, 0.5107, 0.781], ["La", 0.9081, 0.1038, 0.7533], ["Zr", 0.5561, 0.6817, 0.8667], ["Zr", 0.2926, 0.7909, 0.6816], ["La", 0.1369, 0.544, 0.7468], ["O", 0.9952, 0.8088, 0.7623], ["O", 0.8296, 0.6545, 0.6497], ["O", 0.7488, 0.2161, 0.8986], ["Zr", 0.1335, 0.5463, 0.8648], ["O", 0.1145, 0.7243, 0.8751], ["O", 0.6009, 0.6413, 0.9086], ["O", 0.3374, 0.165, 0.65], ["O", 0.669, 0.8403, 0.6501], ["O", 0.489, 0.4966, 0.6494], ["La", 0.3178, 0.5074, 0.9306], ["Zr", 0.8696, 0.3456, 0.933], ["O", 0.3513, 0.991, 0.7047], ["O", 0.9376, 0.4371, 0.8439], ["Zr", 0.047, 0.1844, 0.6821], ["O", 0.5001, 0.4925, 0.9637], ["O", 0.8295, 0.6991, 0.8401], ["Zr", 0.4785, 0.1772, 0.6796], ["O", 0.0936, 0.817, 0.8181], ["O", 0.7136, 0.1885, 0.7641], ["O", 0.5101, 0.0198, 0.9628], ["O", 0.2245, 0.2909, 0.901], ["La", 0.0607, 0.717, 0.9292], ["O", 0.3438, 0.67, 0.6498], ["Zr", 0.6611, 0.5233, 0.9352], ["O", 0.4364, 0.4029, 0.7686], ["O", 0.1527, 0.1337, 0.7809], ["O", 0.8275, 0.1799, 0.9623], ["Zr", 0.9058, 0.6693, 0.7966]]}, "definitions": "The barrier for holes is the channel's valence edge less the insulator's, and that for electrons is the insulator's conduction edge less the channel's. By our own rule, the glass's valence edge passes over one filled level for every 20 anions, which in oxides usually puts it 0.2 to 0.7 eV under the highest, and with nitrogen can put it further. Its conduction edge passes over up to as many empty levels that are spread over fewer than ten atoms.", "run_times": ["r²SCAN and HSE06 on the channel's crystal (8 atoms): 8 s on 16 vCPUs (Intel Xeon).", "melt, quench and vibrations of the glass with PET-MAD, 6 runs (97 atoms): 1,274 to 2,112 s each on 4 vCPUs (AMD EPYC, Intel Xeon).", "r²SCAN relaxation of the glass in the DFT code, 6 runs (97 atoms): 145 to 419 s each on 16 vCPUs (AMD EPYC).", "levels of the glass in the DFT code, once with HSE06 and twice with dielectric-dependent PBE0, 6 runs (97 atoms): 240 to 477 s each on 16 vCPUs (AMD EPYC, Intel Xeon).", "melt and quench of the insulator on the channel with PET-MAD, 10 runs (274 atoms): 1,024 to 1,807 s each on 16 vCPUs (AMD EPYC).", "r²SCAN relaxation of the stack in the DFT code, 10 runs (370 atoms): 224 to 749 s each on 16 vCPUs (AMD EPYC, Intel Xeon)."]}